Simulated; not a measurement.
{"formula": "LaTa4O12", "space_group": "Im-3m", "property": "plasma frequency and Fermi velocity", "method": {"name": "r²SCAN", "program": "The DFT code and BoltzTraP2 26.3.1", "known_error": "In our tests on 28 metals, its plasma frequencies missed the measured ones by 13% in the median and were mostly too high, most of all in the magnets Fe and FeSn, at 1.7 and 2.6 times the measured."}, "notes": ["BoltzTraP2 interpolated the bands from 104 irreducible k-points. The sums over the Fermi surface are at 300 K, without spin–orbit coupling. The plasma frequency is Drude's, unscreened. All electrons are taken to have one mean free path λ, which isn't calculated. Correlations that make electrons heavier are left out.", "These are the figures of the magnetic order that is given, and can change much with that order.", "The remaining notes are on the crystal's structure and ground state.", "Without a U, r²SCAN can turn an insulating oxide or halide with moments into a metal.", "r²SCAN can give a metal moments that are too large, or that the real one lacks, and can choose the wrong order."], "caution": "Some of these results are doubtful; see the notes after them.", "structure": {"cell": {"a": 7.881}, "sites": [["La", "2a", 0, 0, 0], ["Ta", "8c", 0.25, 0.25, 0.25], ["O", "24h", 0, 0.2403, 0.2403]], "relaxed_in": "r²SCAN", "starting_structure": "a calculated one from the Alexandria database"}, "values": {"plasma_frequency_eV": 0.54, "rms_fermi_velocity_1e5_m_per_s": 0.95, "resistivity_times_mean_free_path_1e-16_ohm_m2": 183, "spin_polarisation_of_current_percent": -86}, "ground_state": {"method": "r²SCAN", "program": "dft", "energy_above_hull_meV_per_atom": 104, "magnetic_order": "ferromagnetic", "kind_of_order_is_decided_in_this_method": false}, "notes_on_the_results": {"notes": ["The mean plasma frequency is 0.14 eV for the majority spin and 0.52 eV for the minority spin, which add in squares. In these sums the two spins have 0.02 and 0.16 states per eV and atom, with root-mean-square velocities of 0.84 and 0.96 × 10⁵ m/s. With one relaxation time, the current's spin polarisation is 86%, in favour of the minority spin.", "In this method it has few carriers, whose number rests on a slight overlap of the bands, so these figures are only rough.", "The remaining notes are on the crystal's structure and ground state.", "The magnetic order is undecided, since the lowest states are too close to rank with confidence."]}, "run_times": {"this_property": ["r²SCAN single point with band energies, 5 runs (17 atoms, 10×10×10 k-mesh, spin-polarised): from 12 s (bands at 20 k-points) to 42 s (bands at 320 k-points) on 16 vCPUs (AMD EPYC), summing to 2.2 min.", "BoltzTraP2, band interpolation and Boltzmann transport, 3 runs (17 atoms, 7 bands): from 3 s (104 irreducible k-points) to 4 s (47 irreducible k-points) on 4 vCPUs (Intel Xeon), summing to 11 s.", "Together these used 36 vCPU-minutes."]}}